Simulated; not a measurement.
{"formula": "Li3RhH6", "space_group": "Pnma", "property": "band gap under pressure", "method": {"name": "r²SCAN, from cells of slightly less and more volume with the shape and atoms relaxed, at 0 K", "program": "dft", "known_error": "In our tests of r²SCAN on nine mostly stiff crystals without moments, the gap's dE/d ln V was on average 1.0 eV from the measured one and its dE/dP 7 meV per GPa, though a soft crystal's error per GPa can be many times that."}, "notes": ["The remaining notes are on the crystal's structure and ground state.", "The gap in r²SCAN is typically 20 to 30% too narrow, by our tests."], "caution": "Some of these results are doubtful; see the notes after them.", "structure": {"cell": {"a": 8.43, "b": 4.729, "c": 8.467}, "sites": [["Li", "4c", 0.0427, 0.25, 0.1299], ["Li", "4c", 0.2236, 0.25, 0.7479], ["Li", "4c", 0.3995, 0.25, 0.0229], ["Rh", "4c", 0.2258, 0.25, 0.3967], ["H", "4c", 0.1171, 0.25, 0.5578], ["H", "4c", 0.3286, 0.25, 0.2345], ["H", "8d", 0.106, 0.0079, 0.3244], ["H", "8d", 0.1546, 0.5037, 0.9665]], "relaxed_in": "r²SCAN", "starting_structure": "a calculated one from the Materials Project"}, "values": {"gap_slope_with_pressure_meV_per_GPa": -42.5, "gap_slope_with_log_volume_eV": 1.65, "least_direct_gap_slope_with_log_volume_eV": 0.55, "hydrostatic_bulk_modulus_GPa": 38.7}, "ground_state": {"method": "r²SCAN", "program": "dft", "energy_above_hull_meV_per_atom": 0, "band_gap_eV": 2.88, "magnetic_order": "none"}, "notes_on_the_results": {"notes": ["With 2% less and more volume (steps of 0.02 in ln V), and the shape and atoms relaxed, the pressure changes by +0.81 and −0.74 GPa, which is a bulk modulus of 38.7 GPa. Each 1% of volume changes a by 0.36%, b by 0.34% and c by 0.30%.", "The r²SCAN gap changes by −33 meV when squeezed and by +32 meV when stretched, so dE/d ln V is 1.65 eV and dE/dP is −42.5 meV per GPa.", "The least direct gap changes by −12 meV when squeezed and by +10 meV when stretched, so its dE/d ln V is 0.55 eV and its dE/dP is −14.3 meV per GPa.", "A small strain leads to a lower energy, so the structure may be unstable, and these results are for it with its symmetry kept.", "A slope of under 1 eV in the volume is within the method's error, so even its sign is unsure."]}, "run_times": {"this_property": ["r²SCAN relaxation in a fixed cell, 6 runs (40 atoms, 128 k-points): from 12 s (1 step) to 27 s (4 steps) on 16 vCPUs, summing to 1.9 min.", "r²SCAN single point with band energies, 3 runs (40 atoms, bands at 48 k-points): from 7 s to 10 s (both of those: 24 k-points) on 16 vCPUs (AMD EPYC), summing to 27 s.", "Together these used 38 vCPU-minutes."]}}